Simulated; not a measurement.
{"film": "amorphous In–Zn oxide (In:Zn = 1:2)", "defect": "none", "method": "Plane-wave PAW DFT in VASP 6.6.1, with the potentials In_d, Ga_d_GW, Zn, O and H, at 450 eV, in a periodic amorphous cell of about 72 metal atoms, made self-consistent at the one k-point (¼, ¼, ¼). Each run begins with a rough one in PBEsol, which in a charged cell gives a BRMIX warning, as it starts from neutral atoms. Every run is a single point at a structure that r²SCAN relaxed in our DFT code, in a cell that a learned potential had quenched. r²SCAN and LAK are meta-GGAs, and HSE06 is a screened hybrid. A shift is a core electron's binding energy, as XPS sees it, less its element's mean in the perfect cell. An initial-state shift has no hole, and is that of the depth of r²SCAN's 1s level, for the metals too. A shift with the hole comes from the cost in total energy of taking an electron from one atom's O 1s, In 3d, Ga 2p or Zn 2p shell and out of the cell, while the valence electrons relax, without spin, and the atoms and the other core electrons are held. That cost less the 1s level's depth is set against its mean over eight O, or two atoms of that metal, drawn at random from the perfect cell, and the difference is added to the initial-state shift. So a cell's drawn atoms of one element have the same mean shift in every method, and the methods' agreement on the metals is partly by construction. The crystals were relaxed in r²SCAN in VASP, and then run likewise. In, Ga and Zn count as bonded to O within 2.65, 2.35 and 2.5 Å, and to H within 2.45, 2.2 and 2.25, and H to O within 1.3.", "film's_making": "The film is modelled by 7 cubic, periodic and stoichiometric cells of 156 atoms, with no surface and no hydrogen of their own. A learned potential cooled each from a melt, at 10 K/ps from 1,900 to 700 K, at no pressure. 1 more of this film's cells was dropped for beginning to crystallise. r²SCAN relaxed the cells to zero pressure, though a cube keeps a shear stress of about 1 GPa, and aged them: it put a vacancy (neutral, and +2) or a proton at each O, or a hydride beside each metal atom, relaxed, undid that and relaxed again, and kept any form that was over 0.04 eV lower with no O–O or metal–metal bond. A wider search can still find lower ones. A sputtered or ALD film isn't made so, and its structure may differ.", "known_errors": "An initial-state shift can have the wrong sign beside a defect: in our first 450 or so defects, r²SCAN's hole added 0.4 to 1.0 eV at a hydroxyl, and took 0.3 to 1.0 eV from a metal with trapped electrons, 0.2 ± 0.1 from a hydride's metal and 0.1 ± 0.2 from an O beside a vacancy. Beside a charged defect that was alone, with no free carriers, the shifts would be roughly 0.2 eV higher for each positive charge and lower for each negative one, which can be 100% of them, and that isn't added. The few drawn atoms leave the zero of the shifts with a hole unsure by about 0.04 eV, or 8% of a shift of 0.5 eV. In five defects' cells, a cutoff of 600 eV or four k-points moved r²SCAN's shifts by at most 0.01 eV, or 2% of their mean size. Between gases, such shifts were within about 5% of those of PySCF with all electrons, though each metal had only two or three gases. No larger cell was tried, and no second code has repeated a film.", "lab_check": "Against hydroxyls' measured O 1s shifts in eight crystalline hydroxides and oxyhydroxides, r²SCAN's were 14% (0.16 eV) off on average, mostly too small, which passes our bar of 25%. LAK's and HSE06's were 12% off. In amorphous InGaZnO₄, ZnGa₂O₄ and ZnAl₂O₄, seven separations of O 1s from a metal's line, less the same in that metal's own oxide, were 92% (0.23 eV) off in r²SCAN, which misses that bar, though the sources themselves scatter by 0.1 to 0.3 eV. The shifts of metal–metal bonds in GaSe and InSe had the right sign and were 33% too small, but are too few for a test. No shift at a vacancy or a hydride was checked.", "series": "XPS shifts: perfect cells of amorphous In–Zn oxide (In:Zn = 1:2)", "cell": {"name": "cell 3", "atoms": "In24 Zn48 O84", "side_Å": 12.44, "film's_density_g/cm³": 6.17}, "atoms": [{"line": "In 3d of atom 15", "neighbours": "O at 2.11, 2.11, 2.18, 2.18, 2.19 and 2.27 Å; nearest metal Zn at 3.10 Å", "initial-state_shift_in_r²SCAN_eV": -0.56, "shift_with_the_hole_eV": {"r²SCAN": -0.48, "LAK": -0.5, "HSE06": -0.49}}, {"line": "In 3d of atom 17", "neighbours": "O at 2.07, 2.16, 2.18, 2.21, 2.44 and 2.47 Å; nearest metal Zn at 3.05 Å", "initial-state_shift_in_r²SCAN_eV": 0.14, "shift_with_the_hole_eV": {"r²SCAN": 0.06, "LAK": 0.09, "HSE06": 0.08}}, {"line": "Zn 2p of atom 62", "neighbours": "O at 1.93, 1.97, 2.02 and 2.09 Å; nearest metal Zn at 2.65 Å", "initial-state_shift_in_r²SCAN_eV": 0.16, "shift_with_the_hole_eV": {"r²SCAN": 0.15, "LAK": 0.14, "HSE06": 0.16}}, {"line": "Zn 2p of atom 63", "neighbours": "O at 1.95, 1.98, 2.03, 2.10 and 2.46 Å; nearest metal Zn at 2.70 Å", "initial-state_shift_in_r²SCAN_eV": 0.02, "shift_with_the_hole_eV": {"r²SCAN": 0.03, "LAK": 0.03, "HSE06": 0.02}}, {"line": "O 1s of atom 77", "neighbours_(and_how_many_O_each_metal_has)": "Zn at 1.97 Å (4 O), Zn at 1.98 Å (4 O), Zn at 2.02 Å (4 O), In at 2.16 Å (6 O)", "initial-state_shift_in_r²SCAN_eV": -0.12, "shift_with_the_hole_eV": {"r²SCAN": -0.09, "LAK": -0.1, "HSE06": -0.11}}, {"line": "O 1s of atom 82", "neighbours_(and_how_many_O_each_metal_has)": "Zn at 1.94 Å (4 O), Zn at 1.98 Å (4 O), Zn at 2.00 Å (4 O), In at 2.16 Å (6 O)", "initial-state_shift_in_r²SCAN_eV": 0.4, "shift_with_the_hole_eV": {"r²SCAN": 0.43, "LAK": 0.42, "HSE06": 0.43}}, {"line": "O 1s of atom 86", "neighbours_(and_how_many_O_each_metal_has)": "Zn at 1.92 Å (4 O), Zn at 1.92 Å (4 O), Zn at 2.01 Å (4 O), Zn at 2.20 Å (4 O)", "initial-state_shift_in_r²SCAN_eV": 0.29, "shift_with_the_hole_eV": {"r²SCAN": 0.27, "LAK": 0.27, "HSE06": 0.27}}, {"line": "O 1s of atom 123", "neighbours_(and_how_many_O_each_metal_has)": "Zn at 1.95 Å (4 O), Zn at 1.98 Å (4 O), In at 2.09 Å (5 O), In at 2.21 Å (5 O)", "initial-state_shift_in_r²SCAN_eV": 0.04, "shift_with_the_hole_eV": {"r²SCAN": 0.08, "LAK": 0.08, "HSE06": 0.09}}, {"line": "O 1s of atom 124", "neighbours_(and_how_many_O_each_metal_has)": "Zn at 1.91 Å (4 O), Zn at 2.00 Å (5 O), In at 2.11 Å (6 O), Zn at 2.40 Å (5 O)", "initial-state_shift_in_r²SCAN_eV": -0.85, "shift_with_the_hole_eV": {"r²SCAN": -0.84, "LAK": -0.86, "HSE06": -0.89}}, {"line": "O 1s of atom 129", "neighbours_(and_how_many_O_each_metal_has)": "Zn at 2.00 Å (4 O), Zn at 2.03 Å (5 O), In at 2.13 Å (5 O), In at 2.19 Å (5 O)", "initial-state_shift_in_r²SCAN_eV": 0.15, "shift_with_the_hole_eV": {"r²SCAN": 0.09, "LAK": 0.11, "HSE06": 0.12}}, {"line": "O 1s of atom 147", "neighbours_(and_how_many_O_each_metal_has)": "Zn at 1.93 Å (4 O), Zn at 1.96 Å (4 O), In at 2.17 Å (6 O), In at 2.35 Å (6 O)", "initial-state_shift_in_r²SCAN_eV": -0.16, "shift_with_the_hole_eV": {"r²SCAN": -0.16, "LAK": -0.15, "HSE06": -0.17}}, {"line": "O 1s of atom 154", "neighbours_(and_how_many_O_each_metal_has)": "Zn at 2.04 Å (4 O), Zn at 2.09 Å (4 O), In at 2.11 Å (5 O), In at 2.15 Å (6 O)", "initial-state_shift_in_r²SCAN_eV": 0.13, "shift_with_the_hole_eV": {"r²SCAN": 0.08, "LAK": 0.09, "HSE06": 0.1}}], "initial-state_shifts_of_all_its_atoms_in_r²SCAN_eV": {"In": {"atoms": 24, "standard_deviation": 0.25, "least": -0.56, "most": 0.42, "mean_by_neighbours,_where_three_or_more_have_them": {"the 9 with 5 O": 0.11, "the 14 with 6 O": -0.09}}, "Zn": {"atoms": 48, "standard_deviation": 0.23, "least": -0.53, "most": 0.46, "mean_by_neighbours,_where_three_or_more_have_them": {"the 39 with 4 O": 0.03, "the 8 with 5 O": -0.12}}, "O": {"atoms": 84, "standard_deviation": 0.28, "least": -0.85, "most": 0.63, "mean_by_neighbours,_where_three_or_more_have_them": {"the 35 with In2Zn2": 0.09, "the 8 with In3Zn": 0.02, "the 3 with In4": -0.03, "the 19 with InZn3": -0.12, "the 11 with Zn4": 0.06}}}, "mean_binding_energy_of_O_1s_less_a_metal_line's,_less_the_same_in_its_crystalline_oxide_eV": {"In 3d, against In₂O₃": {"r²SCAN": -0.01, "LAK": -0.06, "HSE06": -0.04}, "Zn 2p, against ZnO": {"r²SCAN": -0.45, "LAK": -0.48, "HSE06": -0.4}}, "mean_seconds_for_one_hole_on_16_vCPUs,_with_the_last_two_starting_from_r²SCAN's_orbitals": {"the start in PBEsol": 198, "r²SCAN": 438, "LAK": 397, "HSE06": 2074}, "run_times": ["r²SCAN ground state, with core levels and field gradients, in VASP (156 atoms): 632 s on 16 vCPUs (AMD EPYC).", "single points with a core hole in r²SCAN, then LAK, then HSE06, in VASP, 12 runs (156 atoms): 2,055 to 3,863 s each on 16 vCPUs (AMD EPYC, Intel Xeon).", "LAK ground state, with core levels and field gradients, in VASP (156 atoms): 844 s on 16 vCPUs (Intel Xeon).", "HSE06 ground state, with core levels and field gradients, in VASP (156 atoms): 2,532 s on 16 vCPUs (AMD EPYC)."]}